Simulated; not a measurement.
{"formula": "Li2PdH5", "space_group": "Cmcm", "property": "plasma frequency and Fermi velocity", "method": {"name": "r²SCAN", "program": "The DFT code and BoltzTraP2 26.3.1", "known_error": "In our tests on 28 metals, its plasma frequencies missed the measured ones by 13% in the median and were mostly too high, most of all in the magnets Fe and FeSn, at 1.7 and 2.6 times the measured."}, "notes": ["BoltzTraP2 interpolated the bands from 4120 irreducible k-points. The sums over the Fermi surface are at 300 K, without spin–orbit coupling. The plasma frequency is Drude's, unscreened. All electrons are taken to have one mean free path λ, which isn't calculated. Correlations that make electrons heavier are left out."], "caution": "Some of these results are doubtful; see the notes after them.", "values": {"plasma_frequency_eV": 4.13, "rms_fermi_velocity_1e5_m_per_s": 12.9, "resistivity_times_mean_free_path_1e-16_ohm_m2": 37.6, "lowest_plasma_frequency_eV": 0.4, "highest_plasma_frequency_eV": 7.12, "resistivity_times_mean_free_path_along_best_axis_1e-16_ohm_m2": 12.7, "resistivity_times_mean_free_path_along_worst_axis_1e-16_ohm_m2": null}, "structure": {"cell": {"a": 3.705, "b": 9.13, "c": 8.584}, "sites": [["Li", "8f", 0, 0.1518, 0.0815], ["Pd", "4c", 0, 0.819, 0.25], ["H", "4c", 0, 0.3183, 0.25], ["H", "8f", 0, 0.0538, 0.6181], ["H", "8f", 0, 0.3051, 0.6123]], "relaxed_in": "r²SCAN", "starting_structure": "a calculated one from the Alexandria database"}, "ground_state": {"method": "r²SCAN", "program": "dft", "energy_above_hull_meV_per_atom": 51, "magnetic_order": "none"}, "notes_on_the_results": {"notes": ["The plasma frequency is 7.12 eV along a, 0.64 along c and 0.40 along b, with a root mean square of 4.13. On their own k-mesh, these sums have 0.036 states per eV and atom at the Fermi level.", "The resistivity times λ is 12.7 × 10⁻¹⁶ Ω m² along a, 1400 along c and 3000 along b, with a harmonic mean of 37.6. A product of over 999 isn't given as a value, since it is only rough, and the k-mesh's noise can make it far too low.", "Its free electrons move almost only along one direction. Such a metal often opens a gap by a Peierls distortion, which needs a larger cell or less symmetry than the relaxation allows."]}, "run_times": {"this_property": ["r²SCAN single point with band energies, 10 runs (16 atoms, 384 k-points): from 8 s (bands at 320 k-points) to 26 s (bands at 2,060 k-points) on 16 vCPUs (Intel Xeon), summing to 2.2 min.", "BoltzTraP2, band interpolation and Boltzmann transport, 4 runs (16 atoms, 3 bands): from 3 s (120 irreducible k-points) to 12 s (1,624 irreducible k-points) on 4 vCPUs (AMD EPYC), summing to 22 s.", "BoltzTraP2, band interpolation and Boltzmann transport (16 atoms, 3 bands, 4,120 irreducible k-points): 49 s on 32 vCPUs (Intel Xeon).", "Together these used 63 vCPU-minutes."]}}